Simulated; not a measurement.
{"formula": "Ti5Au2Si2", "space_group": "Cmce", "property": "electric field gradients and quadrupole couplings", "method": {"name": "r²SCAN", "program": "dft", "known_error": "These runs use's own PAW data, which differ from the ground state's."}, "notes": ["The gradients are for atoms at rest. Vzz is the tensor's principal value of largest size. A coupling is the size of eQVzz/h, for the isotope's tabulated quadrupole moment Q (Stone, IAEA, INDC(NDS)-0833, 2021). A site's number counts its element's sites in the structure's order.", "Spin–orbit coupling is left out, which can move the gradients at and beside Au. In our tests it moved some heavy elements' by next to nothing, and Bi's in Bi₂Se₃ by over half."], "caution": "Some of these results are doubtful; see the notes after them.", "structure": {"cell": {"a": 13.925, "b": 6.487, "c": 6.549}, "sites": [["Ti", "4a", 0, 0, 0], ["Ti", "16g", 0.1245, 0.1794, 0.3309], ["Au", "8d", 0.2172, 0, 0], ["Si", "8f", 0, 0.1262, 0.6285]], "relaxed_in": "r²SCAN", "starting_structure": "a calculated one from the Alexandria database"}, "values": {"sites": {"Ti1": {"Vzz_1e21_V_per_m2": 1.36, "asymmetry": 0.75, "isotope": "49Ti", "quadrupole_coupling_size_MHz": 8.09, "highest_NQR_line_MHz": 1.63}, "Ti2": {"Vzz_1e21_V_per_m2": 3.1, "asymmetry": 0.25, "isotope": "49Ti", "quadrupole_coupling_size_MHz": 18.5, "highest_NQR_line_MHz": 3.94}, "Au": {"Vzz_1e21_V_per_m2": -20.2, "asymmetry": 0.9, "Vzz_axis": "along a", "isotope": "197Au", "quadrupole_coupling_size_MHz": 268, "highest_NQR_line_MHz": 151}, "Si": {"Vzz_1e21_V_per_m2": 1.62, "asymmetry": 0.19}}}, "ground_state": {"method": "r²SCAN", "program": "dft", "energy_above_hull_meV_per_atom": 87, "magnetic_order": "none"}, "notes_on_the_results": {"notes": ["By Löwdin's projections in the DFT code, Au's d orbitals hold 9.53 electrons, and dxy + dx²−y² − (dxz + dyz)/2 − dz² is +0.04, with z along the axis of Vzz. These counts move charge from anions to cations, so they compare only between sites with like neighbours, and to about 0.03 electron. A positive imbalance makes Vzz more positive, but uneven p orbitals, which aren't counted, often outweigh it.", "The gradient at Au is less sure than the known error says. Those of linear gold(I) were 11 to 38% too small, and those of square-planar gold(III) up to 1.9 mm/s off, most of all where the measured one is near zero.", "At Ti1, Ti2 and Si, a coarser mesh of k-points may change the gradient by up to a quarter, or by 0.04 × 10²¹ V/m² where it is small.", "Where the asymmetry is near 1, Vzz's sign and axis say little."]}, "run_times": {"this_property": ["r²SCAN single point with electric field gradients (18 atoms, 600 k-points): 84 s on 4 vCPUs (Intel Xeon).", "r²SCAN single point with electric field gradients on a coarser k-mesh as a check (18 atoms, 320 k-points): 89 s on 4 vCPUs (Intel Xeon).", "r²SCAN single point (18 atoms, 320 k-points): 38 s on 16 vCPUs (Intel Xeon).", "Together these used 22 vCPU-minutes."]}}